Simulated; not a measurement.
{"formula": "C4H5N3S", "space_group": "P2_1/c", "property": "Bader charges", "method": {"name": "r²SCAN+rVV10, with Bader's analysis of the density", "program": "our DFT code", "known_error": "In our tests on over 100 crystals, our DFT code's and VASP's mean charges of an element differed by 0.01 e in the median, and by about 0.3 e at most, in perchlorates, where our DFT code's match a calculation with all the electrons."}, "notes": ["Sites are numbered by element in the order of the structure's list, and are given only where an element's atoms differ by 0.05 e or more.", "A Bader charge is not an oxidation state: in a salt it's usually smaller, and in an alloy it also counts how the atoms share the space.", "Our own script averages the atoms' charges, and gives any maximum of the density on a bond between two like atoms of a non-metal or metalloid to those atoms.", "The remaining notes are on the crystal's structure and ground state.", "In a crystal of molecules, the gap in r²SCAN+rVV10 was typically 35 to 45% narrower than by G₀W₀ in our tests."], "caution": "The crystal's structure or ground state is in some doubt; see the notes after the results.", "values": {"mean_charges_e": {"C": 0.48, "H": 0.1, "N": -0.87, "S": 0.16}, "charges_of_unlike_sites_e": {"C1": 0.54, "C2": 0.6, "C3": 0.95, "C4": -0.14, "H1": 0.13, "H2": 0.13, "H3": 0.08, "H4": 0.07, "H5": 0.09, "N1": -0.68, "N2": -1.26, "N3": -0.66}, "mean_basin_volumes_Å3": {"C": 9.3, "H": 5.8, "N": 14.5, "S": 26.7}}, "structure": {"cell": {"a": 7.613, "b": 6.989, "c": 11.299, "beta": 113.19}, "sites": [["C", "4e", 0.0799, 0.1764, 0.1196], ["C", "4e", 0.1048, 0.2164, 0.7295], ["C", "4e", 0.2445, 0.5097, 0.1546], ["C", "4e", 0.422, 0.7391, 0.5488], ["H", "4e", 0.0125, 0.0368, 0.1024], ["H", "4e", 0.0584, 0.2324, 0.3032], ["H", "4e", 0.2944, 0.7366, 0.4599], ["H", "4e", 0.4935, 0.601, 0.5644], ["H", "4e", 0.5206, 0.6504, 0.0452], ["N", "4e", 0.1339, 0.2444, 0.0296], ["N", "4e", 0.1875, 0.047, 0.7476], ["N", "4e", 0.218, 0.0849, 0.5459], ["S", "4e", 0.3618, 0.7293, 0.1861]], "relaxed_in": "r²SCAN+rVV10", "starting_structure": "a measured one from the Crystallography Open Database"}, "ground_state": {"method": "r²SCAN+rVV10", "program": "our DFT code", "energy_above_hull_meV_per_atom": 316, "magnetic_order": "none"}, "notes_on_the_results": {"notes": ["The remaining notes are on the crystal's structure and ground state.", "Another structure of this formula, a measured one (COD 2226802) in space group P-1, made of separate C₄H₅N₃S molecules whose atoms are bonded differently, lies 107 meV per atom below the crystal."]}, "run_times": {"this_property": ["Our DFT code, r²SCAN+rVV10 single point with Bader charges (52 atoms, 72 k-points): 32 s on 16 vCPUs (Intel Xeon)."]}}